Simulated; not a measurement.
{"formula": "AcNiReO6", "space_group": "P312", "property": "orbital make-up of the electronic states", "method": {"name": "r²SCAN+U (U = 2.4 eV on Ni), with Löwdin's projections of the states", "program": "our DFT code", "known_error": "In our tests on eleven compounds of Cr to Ni, VASP's U, which acts on other orbitals than our DFT code's, gave the d states 1 to 9 points more of the valence edge, in one made the lowest empty state another band's, and moved the d states' centre up by up to 0.4 eV and the anion's p down by up to 0.6 in the five where those were compared, while another choice of orbitals often changes a share by 10 to 60% of itself."}, "notes": ["Our DFT code projects the states on free atoms' orbitals, made orthogonal by Löwdin's method, and our own script averages over energy, so counts and shares are approximate.", "A shell's centre is the mean energy of the middle 80% of its filled states, over all its element's atoms, and its marks are the means around their 10% and 90% points. Its count includes its share of the bonds, so a formally empty shell has one too.", "What a shell has below the lowest energy that is counted, as in the 2s bands of N, O and F, is left out, so its count can be short.", "Energies are from the valence-band top, and states are counted down to −12 eV. A shell may have gaps between its marks, so its centre is a mean and needn't be a level. Weight in a distant band can pull a mark far out, and the centre too.", "The U lowers the filled states of the shell that it acts on and raises the empty ones, so these figures depend on its size.", "The shares of the highest filled and the lowest empty state are means over any states that are degenerate with them. Those within 0.3 eV can differ, since a flatter band nearby can outweigh that state.", "The rest of the states lies in shells that aren't named, such as most elements' outer s, or in no orbital, as between the atoms. Most metals' empty p shells aren't projected on, so their neighbours' counts and shares take in part of that weight.", "The d shell of Ac is wide enough to take in part of the neighbours' states, so its weight in the filled states can be too high.", "The f shell of Ac is empty in the free atom, so its count is mixed in from other states, and its weight in the filled states depends much on the projection.", "These states are calculated without spin–orbit coupling, which would split Re 5d.", "The remaining notes are on the crystal's structure and ground state.", "In our tests on oxides of divalent Mn or Ni, the gap in r²SCAN with a U was mostly too narrow, by up to 1.8 eV.", "r²SCAN+U can choose the wrong magnetic order, or give one to a crystal that really has none."], "caution": "The crystal's structure or ground state is in some doubt; see the notes after the results.", "values": {"filled_shells": {"Ni 3d": {"electrons_per_atom": 8.2, "centre_eV": -2.44, "lower_mark_eV": -5.1, "upper_mark_eV": -0.7}, "Ac 6d": {"electrons_per_atom": 0.9, "centre_eV": -3.63, "lower_mark_eV": -6.1, "upper_mark_eV": -1.3}, "Ac 5f": {"electrons_per_atom": 0.4, "centre_eV": -2.92, "lower_mark_eV": -5.7, "upper_mark_eV": -0.9}, "Re 5d": {"electrons_per_atom": 3.7, "centre_eV": -5.61, "lower_mark_eV": -6.2, "upper_mark_eV": -3.2}, "O 2p": {"electrons_per_atom": 4.8, "centre_eV": -2.98, "lower_mark_eV": -5.9, "upper_mark_eV": -1.0}}, "shares_within_0.3_eV_of_the_valence_band_top_percent": {"O 2p": 71, "Ni 3d": 23, "Ac 6d": 1, "Re 5d": 1, "Ac 5f": 1, "the rest": 3}, "shares_within_0.3_eV_of_the_conduction_band_bottom_percent": {"Re 5d": 57, "O 2p": 26, "Ac 6d": 10, "Ni 3d": 1, "Ac 5f": 1, "the rest": 6}, "shares_of_the_highest_filled_state_percent": {"O 2p": 73, "Ni 3d": 23, "Ac 6d": 1, "Re 5d": 1, "the rest": 2}, "shares_of_the_lowest_empty_state_percent": {"Re 5d": 60, "O 2p": 21, "Ac 6d": 13, "the rest": 6}, "other_spins_edge_below_the_valence_band_top_eV": 0.44, "other_spins_edge_above_the_conduction_band_bottom_eV": 0.07, "top_and_bottom_have_opposite_spins": false}, "structure": {"cell": {"a": 5.235, "c": 5.256}, "sites": [["Ni", "1a", 0, 0, 0], ["Ac", "1d", "1/3", "2/3", 0.5], ["Re", "1e", "2/3", "1/3", 0], ["O", "6l", 0.3575, 0.0588, 0.7951]], "relaxed_in": "r²SCAN+U (U = 2.4 eV on Ni)", "starting_structure": "a calculated one from the Alexandria database"}, "ground_state": {"method": "r²SCAN+U", "program": "our DFT code", "energy_above_hull_meV_per_atom": 40, "magnetic_order": "ferromagnetic", "kind_of_order_is_decided_in_this_method": false}, "notes_on_the_results": {"notes": ["The remaining notes are on the crystal's structure and ground state.", "The magnetic order is undecided, since the lowest states are too close to rank with confidence.", "The gap depends on the order: in r²SCAN+U and on the same k-points, another state, with opposed spins and no net moment, has a gap that is 0.08 eV wider."]}, "run_times": {"this_property": ["Our DFT code, r²SCAN+U single point with density of states (9 atoms, 180 k-points, 1,584-point k-mesh for the density of states, spin-polarised): 56 s on 16 vCPUs (Intel Xeon)."]}}